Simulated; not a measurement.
{"formula": "Ba2P2TeO9", "space_group": "P-1", "property": "point defect", "of": {"defect": "Te on Ba's site", "site": ["Ba", "2i", 0.3673, 0.8052, 0.4173]}, "method": {"name": "r²SCAN supercell at one k-point, searched from several starting structures in PBEsol, relaxed in VASP, given its energies by single points in our DFT code, corrected for its size, and set against HSE06's band edges", "program": "VASP 6.6.1 for the supercells' structures, with our DFT code for their energies, our DFT code for the band edges and the permittivity, and pydefect 0.10.1 for the correction", "known_error": "This sort of defect wasn't checked systematically, but donors' levels deeper than 0.1 eV were 0.4 eV from measured ones on average, and anion vacancies' 0.6 eV; formation energies were 0.5 eV off for Schottky and Frenkel pairs, nearly all in halides, and a like calculation of neutral oxygen vacancies was 0.8 eV off. All those tests but the oxygen vacancies' had VASP's energies for the supercells, and not our DFT code's. The cells weren't relaxed again in our DFT code, which would usually change the energies only slightly. A capture's relaxation and emission peak are more sensitive to that."}, "notes": ["Charges from +4 to −2 were calculated, in a supercell of 84 atoms whose images lie 10.3 Å apart. There, at one mean-value k-point, away from Γ, VASP relaxed 27 defect structures with PBEsol, and then, with r²SCAN, the best at each charge that the defect held. A relaxation stops, often at its first step in the second functional, once it is predicted to gain under 4 meV more in the first or 8 meV in the second, and that gain is counted. One that runs out of steps may have up to 50 meV left. The size correction (after Kumagai and Oba) uses a static permittivity of 8.0 to 15.3 by axis.", "The remaining notes are on the crystal's structure and ground state.", "The gap in r²SCAN is typically 20 to 30% too narrow, by our tests."], "caution": "Some of these results are doubtful; see the notes after them.", "values": {"host_band_gap_eV": 5.16, "stable_charges": [2, 1, 0, -1, -2], "transition_levels": [{"charges": "+2/+1", "above_valence_band_eV": 2.59, "below_conduction_band_eV": 2.57}, {"charges": "+1/0", "above_valence_band_eV": 2.62, "below_conduction_band_eV": 2.54}, {"charges": "0/-1", "above_valence_band_eV": 3.56, "below_conduction_band_eV": 1.6}, {"charges": "-1/-2", "above_valence_band_eV": 4.23, "below_conduction_band_eV": 0.93}], "formation_energy_with_fermi_level_at_valence_band_top_eV": {"+2": -3.41, "+1": -0.82, "0": 1.8, "-1": 5.36, "-2": 9.6}, "formation_energy_with_fermi_level_in_mid_gap_eV": 1.75, "growth_for_these_energies": {"favours_the_defect": "most", "chemical_potentials_from_elements_at_0_K_eV": {"Te": 0.0, "Ba": -6.86}, "in_equilibrium_with": ["elemental Te", "solid P₂Te₂O₉ from the Materials Project"]}, "opposite_growth": {"chemical_potentials_from_elements_at_0_K_eV": {"Te": -0.99, "Ba": -6.55}, "in_equilibrium_with": ["O₂ gas at 1000 K and 1 bar", "solid Ba₃(PO₄)₂ from the Materials Project"], "adds_to_formation_energy_eV": 1.3}, "unpaired_electrons": {"+2": 0, "+1": 1, "0": 0, "-1": 1, "-2": 0}, "capture_of_a_carrier": {"charge_before": 1, "captures": "hole", "zero_phonon_line_eV": 2.59, "relaxation_energy_eV": null, "mean_phonon_energy_meV": null, "huang_rhys_factor": null, "classical_barrier_to_nonradiative_capture_eV": null, "emission_peak_if_radiative_eV": null, "emission_width_at_300_K_eV": null}}, "structure": {"cell": {"a": 6.955, "b": 7.407, "c": 8.934, "alpha": 76.84, "beta": 80.1, "gamma": 75.66}, "sites": [["Ba", "2i", 0.1027, 0.3834, 0.2434], ["Ba", "2i", 0.3673, 0.8052, 0.4173], ["P", "2i", 0.1381, 0.1213, 0.6463], ["P", "2i", 0.3775, 0.5193, 0.8172], ["Te", "2i", 0.3525, 0.8883, 0.9555], ["O", "2i", 0.0366, 0.7083, 0.3494], ["O", "2i", 0.0687, 0.9352, 0.6745], ["O", "2i", 0.199, 0.5261, 0.94], ["O", "2i", 0.2767, 0.1104, 0.7763], ["O", "2i", 0.2799, 0.149, 0.4942], ["O", "2i", 0.3302, 0.5211, 0.6568], ["O", "2i", 0.3792, 0.0726, 0.0998], ["O", "2i", 0.4476, 0.6544, 0.1439], ["O", "2i", 0.4688, 0.6999, 0.8051]], "relaxed_in": "r²SCAN", "starting_structure": "a calculated one from the Materials Project"}, "ground_state": {"method": "r²SCAN", "program": "our DFT code", "energy_above_hull_meV_per_atom": 0, "magnetic_order": "none"}, "notes_on_the_results": {"notes": ["Aligned by the mean electrostatic potential, HSE06's valence-band top lies 0.75 eV below r²SCAN's, and its conduction-band bottom 0.31 eV above r²SCAN's, whose gap is 4.10 eV with the supercell's settings. These values leave out spin–orbit coupling, which narrows the ground state's gap by 0.03 eV. Unless it is said below, a deep level stays put while those edges move, so its depth changes by that edge's shift.", "The formation energies and levels are from single points in our DFT code with r²SCAN, at the same k-point, on the structures that VASP relaxed: the perfect cell's and the defect's at charges of +2, +1, 0, −1 and −2. The elements' energies are our DFT code's too, as the chemical potentials are. The structures, the spins, the orbitals that decide which states count and the relaxation that follows a capture are VASP's. So are r²SCAN's own gap and band edges above, and the energy by which the perfect crystal traps a carrier, which therefore compares only roughly with the energies here.", "At a charge of +2, it has 7 O at 1.99 to 2.93 Å, where Ba had 9 O at 2.67 to 3.07 Å (of which 2 O are now 3.45 to 3.69 Å away), and lies 0.4 Å off the site, and one O atom has moved 0.9 Å towards the defect's site. At a charge of +1, with one unpaired electron and 68% of the atoms' spin on one Te, it has 7 O at 2.05 to 3.23 Å, where Ba had 9 O at 2.67 to 3.07 Å (of which 2 O are now 3.04 to 3.54 Å away), and lies 0.3 Å off the site, and one O atom has moved 0.7 Å towards the defect's site. At a charge of 0, it has 4 O at 2.07 to 2.84 Å, where Ba had 9 O at 2.67 to 3.07 Å (of which 5 O are now 3.10 to 3.51 Å away), and lies 0.3 Å off the site. At a charge of −1, with one unpaired electron and 77% of the atoms' spin on two Te, it has 4 O at 2.05 to 3.03 Å, where Ba had 9 O at 2.67 to 3.07 Å (of which 5 O are now 3.05 to 3.57 Å away), and lies 0.5 Å off the site, and one O atom has moved 1.3 Å away from the defect's site. At a charge of −2, it has 2 O at 2.19 to 2.53 Å, where Ba had 9 O at 2.67 to 3.07 Å (of which 7 O are now 3.19 to 4.04 Å away), and lies 1.0 Å off the site, and 2 O atoms have moved 0.8 to 0.9 Å away from the defect's site.", "At a charge of +1 the defect can capture a hole from the valence-band top, which frees 2.59 eV. The energy that the atoms then give to phonons is uncertain, since before they move the captured carrier may lie partly in a band, so it isn't given, and nor is what follows from it. Any error in HSE06's gap passes into these energies. The hole is taken from its band's edge, though by this method it first traps itself in this crystal, by 1.00 eV, which would lower the zero-phonon line by as much.", "It didn't settle on every site, so a lower one may have been missed.", "O₂ is taken as no richer than at 1000 K and 1 bar, and all else is at 0 K. With the Fermi level less than 1.71 eV above the valence-band top, or less than 0.36 eV below the conduction-band bottom, its energy is below zero, so it would form until it had pushed the Fermi level back.", "By this method, the last electron at a charge of −1 and −2 is bound hardly more deeply, if at all, than one that traps itself in the perfect crystal, which gains 1.51 eV with its self-interaction avoided. So it may belong or pass to the host, and those charges may not be stable. The charge +1 is stable by only 0.01 eV, which is within this method's error, so it may not be stable at all. Only the nearest neighbours are listed, so longer bonds may be left out. HSE06 often makes so wide a gap too narrow, by a few tenths of an eV or, in the widest, by over 2 eV, so levels may lie further from one edge or both than is given, and one just inside the true gap may be missed. The edges' error also passes into the formation energies of charged states, and of those with a shallow or localised carrier."]}, "run_times": {"this_property": ["Our DFT code, r²SCAN single point (28 atoms, 24 k-points): 24 s on 4 vCPUs (AMD EPYC).", "Our DFT code, HSE06 single point with band energies (28 atoms, 18 k-points, bands at 3 k-points): 4.6 min on 16 vCPUs (AMD EPYC).", "Our DFT code, r²SCAN single point with band energies (28 atoms, 48 k-points, bands at 4 k-points): 13 s on 16 vCPUs (AMD EPYC).", "Our DFT code, r²SCAN DFPT Γ-point phonons, permittivity and Born charges with their ground state (28 atoms, 24 k-points, further k-points of its own for the field's response): 83 s on 16 vCPUs (AMD EPYC).", "pydefect, finite-size charge corrections, 29 runs: 2 to 3 s each on 4 vCPUs (AMD EPYC), summing to 68 s.", "Our DFT code, r²SCAN single point, 6 runs (84 atoms, 1 k-point): from 27 s to 2.0 min (spin-polarised, charged cell) on 4 vCPUs (Intel Xeon), summing to 6.1 min.", "Its runs, timed or not, include those on the perfect crystal, and any on an element, but not those behind its hull of competing phases."]}}